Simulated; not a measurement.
{"formula": "Tl2Au2PuSe4", "space_group": "C2/m", "property": "relaxed structure and formation energy", "method": {"name": "r²SCAN+rVV10", "program": "dft", "known_error": "On compounds of Pa to Cm in our tests, with or without rVV10, it missed over 50 measured formation enthalpies by 0.07 to 0.08 eV per atom and 147 volumes by 2.2% on average."}, "notes": ["The values with spin–orbit coupling rest on a further run, with no atom moved and the spins started along c. All the others leave it out. With Pa to Cm we haven't tested the coupling's effect on the formation energy against measurement, and it can differ much between functionals and between programs.", "The hull is built from a list of measured and predicted phases of these elements, in the same method. Most of those were relaxed by a learned potential and then loosely by DFT, which in a few left the potential's cell as it was.", "In our tests the cohesive energies of 22 transition metals missed by 0.4 eV per atom on average, and a compound carries its elements' errors in proportion.", "In our tests the cohesive energies of Th to Cm missed by up to 1 eV per atom.", "Without spin–orbit coupling, which lowers free atoms of Tl, Pb, Bi and Po, the cohesive energy is too high.", "The density takes Pu's mass number as 244.", "A label such as Se1 counts that element's sites, in the structure's order.", "The formation energy is relative to hcp Tl, fcc Au, distorted δ-Pu (not its usual form, antiferromagnetic in r²SCAN+rVV10, unlike the real metal) and trigonal Se.", "Our list of phases has no other structure of this formula, so none was compared.", "A partly filled 5f shell has several states in r²SCAN, and a calculation can end in one that is up to 0.1 eV per atom above the lowest, with another gap and another ranking of the magnetic orders.", "The moments on plutonium are the spins alone, without the orbital moment, which opposes the spin and is usually as large or larger. The real moments on plutonium, and their order, may be quite different, or they may vanish. With five 5f electrons plutonium's real moment is about 1 μB at most, and with six it is zero, so a larger spin here doesn't mean a larger real moment.", "Plutonium has no stable isotope, so this crystal is radioactive.", "With spin–orbit coupling a gap in r²SCAN+rVV10 is usually too narrow, so it needn't be nearer the real one than the gap without.", "r²SCAN+rVV10 can choose the wrong magnetic order, or give one to a crystal that really has none."], "values": {"formation_energy_eV_per_atom": -0.686, "energy_above_hull_meV_per_atom": 67, "cohesive_energy_eV_per_atom": 3.67, "band_gap_eV": 0.14, "gap_is_direct": false, "least_direct_gap_eV": 0.43, "density_g_per_cm3": 9.81, "volume_Å3_per_atom": 25.64, "magnetic_order": "antiferromagnetic", "kind_of_order_is_decided_in_this_method": true, "net_moment_μB_per_formula_unit": 0.0, "formation_energy_with_spin_orbit_eV_per_atom": -0.654, "band_gap_with_spin_orbit_eV": 0.0, "dimensions_of_bonding": 3, "is_polar": false, "nearest_neighbours_Å": {"Au–Se": 2.56, "Pu–Se": 2.85, "Tl–Se": 3.22}, "neighbours": {"Tl": "7 Se at 3.22 to 3.48 Å, 3 Au (1 at 3.64 and 2 at 3.73 Å) and 1 Tl at 3.76 Å", "Au": "4 Se (1 at 2.56, 2 at 2.70 and 1 at 2.82 Å), 2 Au at 2.97 Å and 2 Pu at 3.36 Å [AuSe₄ tetrahedron, angles 101 to 115°]", "Pu": "6 Se (2 at 2.85 and 4 at 2.87 Å) and 4 Au at 3.36 Å [PuSe₆ octahedron, angles 82 to 98°]", "Se1": "3 Au (2 at 2.70 and 1 at 2.82 Å), 1 Pu at 2.85 Å and 3 Tl (2 at 3.22 and 1 at 3.37 Å)", "Se2": "1 Au at 2.56 Å, 2 Pu at 2.87 Å and 4 Tl (2 at 3.41 and 2 at 3.48 Å)"}, "lowest_mixture_of_other_formulas": [{"formula": "Tl2Au4Se3", "space_group": "Pmmn", "share_of_atoms": 0.5, "formation_energy_eV_per_atom": -0.245, "structure_is_by_analogy": true}, {"formula": "PuSe2", "space_group": "P2_1/c", "share_of_atoms": 0.25, "formation_energy_eV_per_atom": -1.658, "structure_is_by_analogy": true}, {"formula": "Tl4PuSe4", "space_group": "C2/m", "share_of_atoms": 0.25, "formation_energy_eV_per_atom": -0.864, "structure_is_from": "Alexandria"}], "energy_above_that_mixture_meV_per_atom": 67}, "structure": {"cell": {"a": 14.771, "b": 4.149, "c": 7.991, "beta": 109.57}, "sites": [["Tl", "4i", 0.135, 0, 0.5805], ["Au", "4i", 0.3239, 0, 0.0133], ["Pu", "2a", 0, 0, 0], ["Se", "4i", 0.1986, 0, 0.2126], ["Se", "4i", 0.4933, 0, 0.2442]], "relaxed_in": "r²SCAN+rVV10", "before_relaxation": {"source": "a calculated one from the Alexandria database", "space_group": "C2/m", "cell": {"a": 15.14, "b": 4.189, "c": 8.083, "beta": 109.94}, "sites": [["Tl", "4i", 0.1347, 0, 0.5856], ["Au", "4i", 0.3226, 0, 0.0156], ["Pu", "2a", 0, 0, 0], ["Se", "4i", 0.1959, 0, 0.2067], ["Se", "4i", 0.4927, 0, 0.2405]]}}, "notes_on_the_results": {"notes": ["DFT reaches this structure both by itself and after a learned potential has taken the relaxation's first steps. No distortion of lower symmetry was looked for, except any that an order of spins or orbitals brings, so the crystal may be unstable against one.", "Through its 7 Se, Tl shares faces with 3 Tl and 1 Pu, edges with 4 Tl, 3 Au and 1 Pu, and corners with 7 Au and 6 Pu. Through its 4 Se, Au shares edges with 3 Tl, 2 Au and 2 Pu, and corners with 7 Tl, 2 Au (Au–Se–Au 101°) and 1 Pu. Through its 6 Se, Pu shares faces with 2 Tl, edges with 2 Tl, 4 Au and 2 Pu, and corners with 12 Tl and 2 Au.", "Its gap is called direct or indirect in the zone of the magnetic cell, which is twice as large as the crystal's primitive cell and folds its bands. r²SCAN puts the filled 5f levels of plutonium too high and the empty ones too low, so the real gap may be much wider than r²SCAN's.", "With spin–orbit coupling any gap is at most 0.03 eV."]}, "run_times": {"relaxation_and_ground_state": ["The learned potential PET-OMat, first guess at the structure, which DFT may not use (9 atoms): 10 s on 4 vCPUs (AMD EPYC).", "r²SCAN+rVV10 single point, 7 runs (9 atoms, spin-polarised): from 80 s (72 k-points, light settings) to 2.5 min (48 k-points) on 4 vCPUs (Intel Xeon), summing to 12 min.", "r²SCAN+rVV10 single point, 7 runs (spin-polarised): from 26 s (18 atoms, 36 k-points, light settings) to 59 s (9 atoms, 192 k-points) on 16 vCPUs (Intel Xeon), summing to 5.1 min.", "r²SCAN+rVV10 relaxation, 4 runs (spin-polarised): from 88 s (9 atoms, 200 k-points, 2 steps) to 7.3 min (9 atoms, 200 k-points, 14 steps) on 16 vCPUs (Intel Xeon), summing to 16 min.", "r²SCAN+rVV10 single point with band energies, 3 runs (18 atoms, spin-polarised): from 46 s (30 k-points, bands at 12 k-points) to 3.5 min (100 k-points, bands at 113 k-points) on 16 vCPUs (Intel Xeon), summing to 6.0 min.", "r²SCAN+rVV10+SOC single point with band energies (18 atoms, 30 k-points, bands at 12 k-points): 16 min on 16 vCPUs (Intel Xeon).", "Together these used 12 vCPU-hours."]}}